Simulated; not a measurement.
{"formula": "AuAsO4", "space_group": "C2/c", "property": "point defect", "of": {"defect": "interstitial O"}, "method": {"name": "r²SCAN supercell at one k-point, searched from several starting structures in PBEsol, relaxed in VASP, given its energies by single points in our DFT code, corrected for its size, and set against HSE06's band edges", "program": "VASP 6.6.1 for the supercells' structures, with our DFT code for their energies, our DFT code for the band edges and the permittivity, our DFT code for the search for higher spins, and pydefect 0.10.1 for the correction", "known_error": "This sort of defect wasn't checked systematically, but donors' levels deeper than 0.1 eV were 0.4 eV from measured ones on average, and anion vacancies' 0.6 eV; formation energies were 0.5 eV off for Schottky and Frenkel pairs, nearly all in halides, and a like calculation of neutral oxygen vacancies was 0.8 eV off. All those tests but the oxygen vacancies' had VASP's energies for the supercells, and not our DFT code's. For those energies the cells weren't relaxed again in our DFT code, which would usually change the energies only slightly. A capture's relaxation and emission peak are more sensitive to that."}, "notes": ["Charges from +4 to −2 were calculated, in a supercell of 48 atoms whose images lie 9.8 Å apart. There, at one mean-value k-point, away from Γ, VASP relaxed 25 defect structures with PBEsol, and then, with r²SCAN, the best at each charge that the defect held. A relaxation stops, often at its first step in the second functional, once it is predicted to gain under 4 meV more in the first or 8 meV in the second, and that gain is counted. One that runs out of steps may have up to 50 meV left. The size correction (after Kumagai and Oba) uses a static permittivity of 5.1 to 6.9 by axis.", "The remaining notes are on the crystal's structure and ground state.", "In our tests on compounds of Rh, Ir, Pd, Pt or Au with oxygen or a halogen, the gap in r²SCAN was typically 30 to 50% narrower than HSE06's, which may itself be too wide."], "caution": "Some of these results are doubtful; see the notes after them.", "structure": {"cell": {"a": 8.031, "b": 5.879, "c": 7.849, "beta": 96.33}, "sites": [["Au", "4c", 0.25, 0.25, 0], ["As", "4e", 0, 0.0658, 0.25], ["O", "8f", 0.0212, 0.2291, 0.0743], ["O", "8f", 0.1808, 0.0861, 0.7826]], "relaxed_in": "r²SCAN", "starting_structure": "a calculated one from the Materials Project"}, "values": {"host_band_gap_eV": 3.72, "stable_charges": null, "transition_levels": [{"charges": "+2/+1", "above_valence_band_eV": null, "below_conduction_band_eV": null}, {"charges": "+1/0", "above_valence_band_eV": 1.01, "below_conduction_band_eV": 2.71}, {"charges": "0/-1", "above_valence_band_eV": 2.96, "below_conduction_band_eV": 0.76}], "formation_energy_with_fermi_level_at_valence_band_top_eV": {"+2": null, "+1": null, "0": 2.23, "-1": 5.19}, "formation_energy_with_fermi_level_in_mid_gap_eV": 2.23, "growth_for_these_energies": {"chemical_potentials_from_elements_at_0_K_eV": {"O": -0.42}, "in_equilibrium_with": ["elemental Au", "solid As₂O₅ from the Materials Project"]}, "unpaired_electrons": {"+2": 2, "+1": 1, "0": 0, "-1": 1}}, "ground_state": {"method": "r²SCAN", "program": "our DFT code", "energy_above_hull_meV_per_atom": 0, "magnetic_order": "none"}, "notes_on_the_results": {"notes": ["Aligned by the mean electrostatic potential, HSE06's valence-band top lies 0.89 eV below r²SCAN's, and its conduction-band bottom 0.52 eV above r²SCAN's, whose gap is 2.31 eV with the supercell's settings. These values leave out spin–orbit coupling, which widens the ground state's gap by 0.02 eV. Unless it is said below, a deep level stays put while those edges move, so its depth changes by that edge's shift.", "The formation energies and levels are from single points in our DFT code with r²SCAN, at the same k-point, on the structures that VASP relaxed: the perfect cell's and the defect's at charges of +2, +1, 0, −1 and −2. The elements' energies are our DFT code's too, as the chemical potentials are. The structures, the spins, the orbitals that decide which states count and the relaxation that follows a capture are VASP's. So are r²SCAN's own gap and band edges above, and the energy by which the perfect crystal traps a carrier, which therefore compares only roughly with the energies here.", "At a charge of −2, it has 1 As at 1.68 Å, and one O atom has moved 1.3 Å away from it. At a charge of −1, with one unpaired electron and 71% of the atoms' spin on one O, it has 1 As at 1.80 Å, and one O atom has moved 1.1 Å away from it. At a charge of 0, it has 1 O at 1.41 Å, and one O atom has moved 0.8 Å away from it. At a charge of +1, with one unpaired electron and 93% of the atoms' spin on two O, it has 1 O at 1.32 Å. At a charge of +2, with two unpaired electrons and 82% of the atoms' spin on two O, it has 1 O at 1.25 Å, and one As atom has moved 0.9 Å away from it.", "By these energies the crystal can't form from O₂ at 1000 K and 1 bar (−1.10 eV for O), so the growth that needs the least of that gas is taken, whether or not it is the best. From its element at 0 K, whatever else that would form, it costs 0.42 eV less.", "Where a closed shell's last filled and first empty orbitals lay close in energy and were at least partly localised, our DFT code relaxed it in r²SCAN both without spin and as a triplet. For the charge of +2, where they lay 0.37 eV apart, the triplet was then relaxed in VASP too, and there it lies 0.31 eV lower than the closed shell, and so takes its place. For the charge of −2, where they lay 0.66 eV apart, the triplet was then relaxed in VASP too, and there it lies 0.44 eV higher than the closed shell once the spread carriers have moved with the band edges (0.07 eV lower before). No state with opposed spins and no net moment was sought.", "Not every starting structure settled in the search for a distortion that traps a hole at a charge of −2, so a lower state at a charge of −1 may have been missed.", "This method gives each carrier all of its band edge's move from r²SCAN to HSE06, or none of it, though a carrier may really take a part. Carriers that several atoms near the defect share are given none, which may leave the calculated state too low at a charge of +2. So the energy at a charge of +2 turns on that, and isn't settled. That leaves the list of stable charges and the level (+2/+1) unsettled.", "These further numbers aren't settled. At a charge of −1 the search for a trapped hole found one that is bound by 2.98 eV, but its level reached the gap's other edge, where this method can't follow it. The distortion that traps the hole costs 0.37 eV, so that its light would peak at 0.37 eV.", "At a charge of −2, but for the move of the conduction-band bottom to HSE06's, electrons are bound hardly more deeply than in the perfect crystal, if at all, and may lie on the host. So that charge isn't counted. Whether a charge more negative than −1 is stable isn't known, since that turns on an energy that this method can't give.", "These numbers aren't settled, and are only for information. The charges that came out stable are +2, +1, 0, −1 and −2. With the Fermi level at the valence-band top, the formation energy came out at 0.83 eV at a charge of +2 and 8.86 eV at −2.", "By this method, the last electron at a charge of −1 is bound hardly more deeply, if at all, than one that traps itself in the perfect crystal, which gains 0.61 eV with its self-interaction avoided. So it may belong or pass to the host, and that charge may not be stable. Each charge's spin was chosen in PBEsol, unless a triplet was run as above, and at a k-point that splits degenerate levels, so a higher one may be the true one. Only its likeliest places were calculated, so a lower one may have been missed. Only the nearest neighbours are listed, so longer bonds may be left out. HSE06 often makes so wide a gap too narrow, by a few tenths of an eV or, in the widest, by over 2 eV, so levels may lie further from one edge or both than is given, and one just inside the true gap may be missed. The edges' error also passes into the formation energies of charged states, and of those with a shallow or localised carrier.", "At one or more charges, the potentials at the distant atoms, on which the correction for the supercell's size is aligned, disagree among themselves. So that correction is unusually uncertain there, and the values that it's likeliest to spoil aren't given."]}, "run_times": {"this_property": ["Our DFT code, r²SCAN single point, 7 runs: from 9 s (12 atoms, 48 k-points) to 27 s (49 atoms, 1 k-point, spin-polarised, charged cell) on 4 vCPUs, summing to 1.9 min.", "Our DFT code, HSE06 single point with band energies (12 atoms, 48 k-points, bands at 3 k-points): 54 s on 16 vCPUs (AMD EPYC).", "Our DFT code, r²SCAN single point with band energies (12 atoms, 108 k-points, bands at 4 k-points): 12 s on 4 vCPUs (AMD EPYC).", "Our DFT code, r²SCAN DFPT Γ-point phonons, permittivity and Born charges with their ground state (12 atoms, 96 k-points, further k-points of its own for the field's response): 31 s on 16 vCPUs (AMD EPYC).", "pydefect, finite-size charge corrections, 37 runs: 1 to 4 s each on 4 vCPUs, summing to 86 s.", "Our DFT code, r²SCAN relaxation of a supercell's atoms, to compare its spins, 4 runs (49 atoms, 1 k-point): from 66 s (4 steps) to 6.9 min (spin-polarised, 12 steps) on 4 vCPUs (Intel Xeon), summing to 15 min.", "Its runs, timed or not, include those on the perfect crystal, and any on an element, but not those behind its hull of competing phases."]}}